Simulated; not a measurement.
{"formula": "LaIn", "space_group": "Pmma", "property": "orbital make-up of the electronic states", "method": {"name": "r²SCAN, with Löwdin's projections of the states", "program": "our DFT code", "known_error": "In our tests on 61 crystals, our DFT code and VASP agreed within 0.05 eV on a centre and 1 point on a share nine times in ten, but another choice of orbitals often changes a share by 10 to 60% of itself, and typically moves a centre by 0.1 eV, or by 0.3 for an early metal's d and 0.7 for a metal's p."}, "notes": ["Our DFT code projects the states on free atoms' orbitals, made orthogonal by Löwdin's method, and our own script averages over energy, so counts and shares are approximate.", "A shell's centre is the mean energy of the middle 80% of its filled states, over all its element's atoms, and its marks are the means around their 10% and 90% points. Its count includes its share of the bonds, so a formally empty shell has one too.", "Energies are from the Fermi level, and states are counted down to −12 eV, or −17 for La 5d, In 5s and In 5p. A shell may have gaps between its marks, so its centre is a mean and needn't be a level. Weight in a distant band can pull a mark far out, and the centre too.", "Densities of states are of both spins, and are converged to about 5%, except beside narrow peaks and in dips. Those at the Fermi level are averaged over about 0.1 eV, so beside a steep edge they take in its tail.", "The rest of the states lies in shells that aren't named, such as most elements' outer s, or in no orbital, as between the atoms. Most metals' empty p shells aren't projected on, so their neighbours' counts and shares take in part of that weight.", "The d shell of La is wide enough to take in part of the neighbours' states, so its weight in the filled states and at the Fermi level can be too high.", "The f shell of La is empty in the free atom, so its count is mixed in from other states, and its weight in the filled states and at the Fermi level depends much on the projection.", "These states are calculated without spin–orbit coupling, which would split In 5p."], "caution": "The crystal's structure or ground state is in some doubt; see the notes after the results.", "structure": {"cell": {"a": 5.093, "b": 4.439, "c": 5.326}, "sites": [["La", "2e", 0.25, 0, 0.2122], ["In", "2f", 0.25, 0.5, 0.6962]], "relaxed_in": "r²SCAN", "starting_structure": "a calculated one from the Alexandria database"}, "values": {"filled_shells": {"La 5d": {"electrons_per_atom": 2.2, "centre_eV": -1.75, "lower_mark_eV": -5.2, "upper_mark_eV": -0.3}, "La 4f": {"electrons_per_atom": 0.1, "centre_eV": -1.04, "lower_mark_eV": -3.2, "upper_mark_eV": -0.3}, "In 5s": {"electrons_per_atom": 1.2, "centre_eV": -5.41, "lower_mark_eV": -6.5, "upper_mark_eV": -3.4}, "In 5p": {"electrons_per_atom": 2.0, "centre_eV": -1.58, "lower_mark_eV": -4.2, "upper_mark_eV": -0.5}}, "states_at_the_fermi_level_per_eV_per_atom": 0.36, "mean_states_per_eV_per_atom_in_ranges_from_the_fermi_level": {"−1.5 to 0 eV": 0.77, "−0.3 to 0 eV": 0.49, "0 to 0.3 eV": 0.44, "0 to 1.5 eV": 1.12}, "shares_at_the_fermi_level_percent": {"La 5d": 74, "In 5p": 16, "La 4f": 5, "In 5s": 2, "the rest": 3}, "states_at_the_fermi_level_per_eV_per_atom_of_its_element": {"La 5d": 0.54, "La 4f": 0.039, "In 5s": 0.012, "In 5p": 0.11}}, "ground_state": {"method": "r²SCAN", "program": "our DFT code", "energy_above_hull_meV_per_atom": 11, "magnetic_order": "none"}, "notes_on_the_results": {"notes": ["Within 1.5 eV of the Fermi level the density of states, per eV and atom and averaged over about 0.1 eV, is highest (2.11) at the upper end of that range. Within 1.5 eV of the Fermi level it is lowest (0.34) at +0.05 eV.", "The remaining notes are on the crystal's structure and ground state.", "The crystal lies 11 meV per atom above another structure of this formula, one from our own calculations in space group I4/mmm."]}, "run_times": {"this_property": ["Our DFT code, r²SCAN single point with density of states (4 atoms, 392 k-points, 2,535-point k-mesh for the density of states): 53 s on 4 vCPUs (Intel Xeon)."]}}